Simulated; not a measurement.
{"formula": "Ag2ZnSnTe4", "space_group": "I-4", "property": "large polarons", "method": {"name": "r²SCAN+rVV10, by Fröhlich's model and Feynman's solution of it, from the band masses, the Born charges and the vibrations at Γ, with the response to a field in r²SCAN", "program": "dft", "known_error": "In our tests on six simple semiconductors and halides, the electrons' coupling lay within 20% of the value that follows from measurements in five (listed by Devreese, arXiv:cond-mat/0004497) and was half of it in CuCl (whose measured phonon we took from memory), and holes, edges of d or f bands and compounds of Pb, Bi or Po weren't tested."}, "notes": ["Spin–orbit coupling is left out. Where an edge is made of the levels of Sn or Te, other than s levels, it can change that carrier's mass severalfold, and the other values change with the mass.", "Masses are in electron masses, at the polar phonons' energy from each band edge, and α is the Fröhlich coupling. The model leaves out short-range forces, which can trap a carrier whatever its α.", "Here k is in the reciprocal vectors of the cell that is given.", "The remaining notes are on the crystal's structure and ground state.", "The ground state's two gaps alone don't show whether spin–orbit coupling has inverted the bands.", "r²SCAN+rVV10 puts Cu's and Ag's filled d levels too high, so such a compound's gap is typically 0.6 to 1.1 eV too narrow, and can close.", "With spin–orbit coupling a gap in r²SCAN+rVV10 is usually too narrow, unless the bands are inverted, so it needn't be nearer the real one than the gap without."], "caution": "Some of these results are doubtful; see the notes after them.", "values": {"electron_frohlich_coupling": 0.092, "electron_polaron_binding_meV": 1.8, "electron_polaron_mass_m_e": 0.067, "hole_frohlich_coupling": 0.178, "hole_polaron_binding_meV": 3.6, "hole_polaron_mass_m_e": 0.24, "mean_longitudinal_polar_phonon_meV": 20}, "structure": {"cell": {"a": 6.388, "c": 12.38}, "sites": [["Ag", "2a", 0, 0, 0], ["Ag", "2c", 0, 0.5, 0.25], ["Zn", "2b", 0, 0, 0.5], ["Sn", "2d", 0, 0.5, 0.75], ["Te", "8g", 0.241, 0.2419, 0.3806]], "relaxed_in": "r²SCAN+rVV10", "starting_structure": "a calculated one, made by putting other elements into a structure from the Materials Project or the Crystallography Open Database and relaxing it with the learned potential PET-OMat"}, "ground_state": {"method": "r²SCAN+rVV10", "program": "dft", "energy_above_hull_meV_per_atom": 18, "magnetic_order": "none"}, "notes_on_the_results": {"notes": ["ε∞ is 11.21 and ε₀ is 13.3, and 1/ε∞ − 1/ε₀, as a mean over directions, is 0.0138. The longitudinal polar modes that screen most lie between 16 and 23 meV.", "Electrons, at Γ: the conductivity mass is 0.066, and α uses ⟨√m⟩² = 0.063. Summed over the polar modes, α is 0.09, and with a mean phonon of 20 meV the length √(ħ/2mω) is 54.7 Å. The polaron is bound by 1.8 meV, and its mass is 0.067. Another valley at the zone-boundary point k = (0.5, 0.5, 0), 0.13 eV further from the gap, is left out.", "Holes, at Γ: the conductivity mass is 0.23, and α uses ⟨√m⟩² = 0.24. Summed over the polar modes, α is 0.18, and with a mean phonon of 20 meV the length √(ħ/2mω) is 28.1 Å. The polaron is bound by 3.6 meV, and its mass is 0.24. With the band's anisotropy, the coupling adds to the polaron's mass, to first order, as α = 0.24 would in a round band. By direction and band, the masses run from about 0.054 to 0.46 or more, so one mass stands for them only roughly.", "Each band within 0.12 eV of an edge is calculated out to 0.4 Å⁻¹ from it, and interpolated smoothly between the calculated directions. The conductivity mass is from the carriers' mean squared speed in those bands, by Boltzmann's weights. Their kT is set to two fifths of the phonons' energy, so that a parabolic band's current would be carried at that energy.", "For the coupling and the range of masses, a band is taken as a parabola in each direction, which understates α and the polaron's mass where it flattens further out. Where it doesn't reach the phonons' energy, the parabola is fitted where it comes nearest to that, and is rough. In the coupling, a split-off band counts by its Boltzmann factor at 300 K, or is left out if it's over 0.04 eV away and flat in some direction. A polaron's mass is the conductivity mass times the factor that Feynman's whole solution gives for the ellipsoid that best fits its band.", "With so narrow a calculated gap, ε∞ and a light band's mass can be far off, and the polarons' values with them.", "Spin–orbit coupling may invert the bands, and these values, which leave it out, could then be far off."]}, "run_times": {"this_property": ["r²SCAN+rVV10 finite-difference Γ-point phonons with their ground state (8 atoms, 144 k-points): 2.0 min on 16 vCPUs (AMD EPYC).", "r²SCAN DFPT permittivity and Born charges with their ground state (8 atoms, 144 k-points, further k-points of its own for the field's response): 7.0 min on 4 vCPUs (Intel Xeon 6975P-C).", "r²SCAN+rVV10 single point with band energies, 5 runs (8 atoms, 5×5×5 k-mesh): from 15 s (bands at 5 k-points) to 90 s (bands at 169 k-points) on 4 vCPUs, summing to 2.7 min.", "Together these used 71 vCPU-minutes."]}}